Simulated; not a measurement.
{"formula": "Ag7FeF12", "space_group": "R-3", "property": "electric field gradients and quadrupole couplings", "method": {"name": "r²SCAN+U (U = 2.5 eV on Fe)", "program": "dft", "known_error": "In our tests on 74 crystals, none a known magnet or with a U, 83 quadrupole couplings lay typically 10% from the measured ones, but small ones can be far off, and in four salts with nearly degenerate d orbitals Fe's Mössbauer splittings were mostly 1.6 to 3 times too large."}, "notes": ["The gradients are for atoms at rest. Vzz is the tensor's principal value of largest size. A site's number counts its element's sites in the structure's order.", "The gradients are those of the magnetic state, whose order, uneven filling of the orbitals or slight distortion can give a site a gradient or an asymmetry that the structure's symmetry forbids. Where it makes a site's atoms differ, the largest is given.", "The remaining notes are on the crystal's structure and ground state.", "r²SCAN+U can choose the wrong magnetic order, or give one to a crystal that really has none."], "caution": "Some of these results are doubtful; see the notes after them.", "values": {"sites": {"Ag1": {"Vzz_1e21_V_per_m2": 4.22, "asymmetry": 0.0, "Vzz_axis": "along c"}, "Ag2": {"Vzz_1e21_V_per_m2": -2.16, "asymmetry": 0.99}, "Fe": {"Vzz_1e21_V_per_m2": 1.76, "asymmetry": 0.0}, "F1": {"Vzz_1e21_V_per_m2": 7.54, "asymmetry": 0.87}, "F2": {"Vzz_1e21_V_per_m2": 6.48, "asymmetry": 0.28}}}, "structure": {"cell": {"a": 10.174, "c": 9.685}, "sites": [["Ag", "3a", 0, 0, 0], ["Ag", "18f", -0.0581, 0.3808, 0.1693], ["Fe", "3b", 0, 0, 0.5], ["F", "18f", 0.1391, 0.4538, 0.7729], ["F", "18f", 0.0358, 0.8605, 0.3901]], "relaxed_in": "r²SCAN+U (U = 2.5 eV on Fe)", "starting_structure": "a calculated one from the Alexandria database"}, "ground_state": {"method": "r²SCAN+U", "program": "dft", "energy_above_hull_meV_per_atom": 23, "magnetic_order": "ferrimagnetic"}, "notes_on_the_results": {"notes": ["By Löwdin's projections, Ag1's d orbitals hold 9.71 electrons, and dxy + dx²−y² − (dxz + dyz)/2 − dz² is −0.06, with z along the axis of Vzz; Ag2's d orbitals hold 9.79 electrons, and dxy + dx²−y² − (dxz + dyz)/2 − dz² is −0.07, with z along the axis of Vzz. These counts move charge from anions to cations, so they compare only between sites with like neighbours, and to about 0.03 electron. A positive imbalance makes Vzz more positive, but uneven p orbitals, which aren't counted, often outweigh it.", "At Fe, F1 and F2, a coarser mesh of k-points may change the gradient by up to a quarter, or by 0.04 × 10²¹ V/m² where it is small.", "Where the asymmetry is near 1, Vzz's sign and axis say little.", "The remaining notes are on the crystal's structure and ground state.", "The crystal's relaxation moved far from the starting structure.", "The electrons with a U may settle in several states, and this is the lowest that a search found in this cell.", "The ground state's Fermi level lies about 0.3 eV below a gap of about 1.4 eV, with 2 holes between them for every 20 atoms.", "The crystal comes out as a metal with its U, which suits insulators: a U favours moments, and an order of charges or orbitals that would open a gap can be missed."]}, "run_times": {"this_property": ["r²SCAN+U single point with electric field gradients, 2 runs (20 atoms, spin-polarised): 44 s (320 k-points) and 2.0 min (800 k-points) on 16 vCPUs (AMD EPYC).", "r²SCAN+U single point (20 atoms, 320 k-points, spin-polarised): 78 s on 16 vCPUs (AMD EPYC).", "Together these used 65 vCPU-minutes."]}}